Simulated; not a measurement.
{"formula": "C12H16CdN2O10", "space_group": "P-1", "property": "band gap", "method": {"name": "HSE06, without phonons or spin–orbit coupling, but for the values that name the coupling", "program": "dft", "known_error": ""}, "notes": ["HSE06's band edges were sought on its k-mesh, at points where the ground state's bands lie at or near their edges, and where its own levels pointed to a narrower gap. So a place that symmetry doesn't fix is usually taken from those bands, and is only rough.", "Coordinates of k are in the reciprocal axes of the conventional cell."], "structure": {"cell": {"a": 7.212, "b": 7.074, "c": 8.828, "alpha": 72.55, "beta": 66.47, "gamma": 62.5}, "sites": [["N", "2i", 0.0575, 0.8606, 0.2548], ["H", "2i", 0.1655, 0.6597, 0.6815], ["H", "2i", 0.2291, 0.2318, 1.0092], ["H", "2i", 0.2535, 0.1378, 0.6204], ["H", "2i", 0.2616, 0.5534, 1.0028], ["H", "2i", 0.3096, 0.2206, 0.8167], ["H", "2i", 0.3727, 0.8541, 0.1499], ["H", "2i", 0.3964, 0.6681, 0.8373], ["H", "2i", 0.5184, 0.7117, 0.518], ["Cd", "1a", 0, 0, 0], ["C", "2i", 0.0612, 0.2539, 0.4526], ["C", "2i", 0.0966, 0.1762, 0.6075], ["C", "2i", 0.1377, 0.7138, 0.5607], ["C", "2i", 0.2365, 0.3037, 0.3029], ["C", "2i", 0.2514, 0.823, 0.2647], ["C", "2i", 0.297, 0.7537, 0.4161], ["O", "2i", 0.2074, 0.3544, 0.1628], ["O", "2i", 0.2622, 0.1446, 0.9266], ["O", "2i", 0.2487, 0.6734, 0.9106], ["O", "2i", 0.4014, 0.2956, 0.3276], ["O", "2i", 0.4969, 0.7287, 0.4091]], "relaxed_in": "r²SCAN+rVV10", "starting_structure": "a measured one from the Crystallography Open Database"}, "values": {"band_gap_eV": 4.0, "gap_type": "indirect", "valence_top_at": "zone-boundary point k = (0.5, 0.5, 0)", "conduction_bottom_at": "zone-boundary point k = (0, 0, 0.5)", "least_direct_gap_eV": 4.13, "least_direct_gap_at": "near k = (0.14, 0.28, −0.13)", "band_gap_with_spin_orbit_eV": 4.0}, "ground_state": {"method": "r²SCAN+rVV10", "program": "dft", "energy_above_hull_meV_per_atom": 151, "band_gap_eV": 3.19, "magnetic_order": "none"}, "notes_on_the_results": {"notes": ["Spin–orbit coupling doesn't change the gap in r²SCAN on this structure, and so is taken not to change HSE06's.", "The remaining notes are on the crystal's structure and ground state.", "Its volume ends 6% smaller than in the measured structure from which it began. The calculation leaves out thermal and zero-point expansion."]}, "run_times": {"this_property": ["HSE06 single point with band energies (41 atoms, 18 k-points, bands at 7 k-points): 29 s on 16 vCPUs (Intel Xeon).", "r²SCAN single point, 2 runs (41 atoms): 14 s (36 k-points) and 29 s (120 k-points) on 16 vCPUs (Intel Xeon).", "r²SCAN single point with band energies, 2 runs (41 atoms, 36 k-points): 14 s (bands at 44 k-points) and 21 s (bands at 131 k-points) on 16 vCPUs (Intel Xeon).", "r²SCAN+SOC single point with band energies (41 atoms, 36 k-points, with a search for the band edges over many further k-points): 37 s on 16 vCPUs (Intel Xeon).", "Together these used 38 vCPU-minutes.", "Of these, the runs added for a study of the band edges with spin–orbit coupling (methods run: r²SCAN, r²SCAN+SOC) used 31 vCPU-minutes.", "A calculation may also rest on runs that weren't added for it."]}}